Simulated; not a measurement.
{"formula": "RaInP", "space_group": "Pnma", "property": "optical response and colour of a metal", "method": {"name": "r²SCAN+rVV10", "program": "dft", "known_error": "In our tests on 21 metals, its reflectance near 633 nm missed the measured one by 4 percentage points in the median, but by 19 to 28 in copper, TiN and AuAl₂, and in an earlier test by 38 in VN."}, "notes": ["The spectrum is that of independent particles, without local fields or spin–orbit coupling. The free electrons' damping isn't calculated, but taken as 0.1 eV. The transitions between bands are smeared by 0.1 eV, and their lifetimes, which would smooth peaks and dips, are left out.", "A reflectance is a flat surface's at normal incidence, and the colour is that of its mirror reflection in daylight. They and ε are means over polarisations. The film is free-standing and has that mean ε, and the sunlight is AM1.5G. The sphere is far smaller than the wavelength, and a value for a range is a mean over photon energy.", "The remaining notes are on the crystal's structure and ground state.", "Nearly all the compounds of Ra from which the hull is built are copies of like elements' compounds, so a missing competing phase is likelier than usual."], "caution": "Some of these results are doubtful; see the notes after them.", "structure": {"cell": {"a": 7.787, "b": 5.135, "c": 9.525}, "sites": [["Ra", "4c", 0.1267, 0.25, 0.1584], ["In", "4c", 0.4932, 0.25, 0.921], ["P", "4c", 0.1643, 0.25, 0.8166]], "relaxed_in": "r²SCAN+rVV10", "starting_structure": "a guess, made by putting other elements into another crystal's structure, with its cell estimated from like compounds, by learned potentials and a fit to DFT's volumes"}, "values": {"unscreened_plasma_energy_of_free_electrons_eV": null, "polarisation_of_plasmon_and_onset": "none, as they are those of the mean ε", "lowest_plasmon_eV": null, "interband_onset_eV": null, "reflectance_percent": {"450 nm": 41, "550 nm": 41, "633 nm": 39, "650 nm": 39}, "permittivity_at_633_nm": {"ε1": 14, "ε2": 11}, "interband_ε2": {"0.5 eV": 14, "0.75 eV": 9.0, "1 eV": 5.6, "1.25 eV": 5.2, "1.5 eV": 4.8, "2 eV": 11, "3 eV": 12, "5 eV": 6.3}, "colour_CIELAB": {"L*": 70, "a*": -2, "b*": -1, "C*": 2}, "sunlight_absorbed_by_an_opaque_piece_percent": 61, "daylight_through_a_10_nm_film_percent": 30, "width_of_hyperbolic_range_eV": 0.0, "absorption_of_a_small_sphere_in_water_um2_per_um3": {"400 to 700 nm": 11, "700 to 1350 nm": 3.9}, "mean_interband_ε2_from_800_to_2500_nm": 7.1}, "ground_state": {"method": "r²SCAN+rVV10", "program": "dft", "energy_above_hull_meV_per_atom": 0, "magnetic_order": "none"}, "notes_on_the_results": {"notes": ["In this method it is a semimetal, whose few free carriers depend on how the Fermi level is smeared. Their plasma energy comes out about 0.8 eV (0.5 along a, 1.2 along b and 0.6 along c), which is too rough to count as a value, and the plasmon gets none either.", "Up to 8 eV, the mean ε₂ of the transitions between bands has a local peak of 14 at 2.4 eV. It is already over 1 at 0.3 eV, the lowest energy that is looked at, so no onset is given.", "At 633 nm, by axis, ε is 16 + 15i along a, 5.9 + 5.8i along b and 21 + 11i along c. Depending on the polarisation, it reflects 45% along a, 27% along b and 45% along c, a contrast of 18 points.", "The absorption of a small sphere of it in water has no strong, clear peak between 0.5 and 5 eV, but rises to 71 μm² per μm³ by 5 eV. The sphere's plasmon needs ε₁ near −3.5 and a small ε₂.", "From 3.62 eV to 5.71 eV, ε₁ is negative for one polarisation and positive for another, and that is the widest of several such stretches. But to count as hyperbolic it has to be larger in size than ε₂ in both, and no such range is 0.05 eV wide. Within that stretch it comes nearest at 5.08 eV, where ε is −1.9 + 6.0i along a, 1.7 + 6.2i along b and −3.4 + 6.7i along c.", "The remaining notes are on the crystal's structure and ground state.", "The ground state's bands, in r²SCAN+rVV10, touch or overlap only slightly, and that functional can close a real gap."]}, "run_times": {"this_property": ["r²SCAN+rVV10 single point with independent-particle optics (12 atoms, 144 k-points, 122 empty bands, k·p interpolation between the k-points): 30 min on 16 vCPUs (Intel Xeon)."]}}